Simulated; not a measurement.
{"subject": "A step of wet etching: the Si–Ge bond of SiH(GeH₃)(OH)–GeH₃, attacked in water by H₂O₂ with F⁻, as an oxidant, with 3 further water molecules", "context": "The cluster is a free molecule that stands for one site of SiGe, with no lattice to hold it. The etchant is met in buffered HF with H₂O₂. Clusters and etchants are crossed systematically, so this needn't be a workable etch, and one step's rate isn't a film's etch rate.", "cluster_smiles": "O[SiH:1]([GeH3])[GeH3:2]", "etchant_smiles": "[OH:3][OH:4].[F-]", "numbered_atoms": "1 is the centre, 2 leaves it, and 3 or an atom like it attacks, and parts from 4. Protons on N, O, S and halogens are free to move, so the names are of the starting forms.", "total_charge": -1, "method": {"search": "A learned potential (OrbMol-v2), with a correction for the solvent that we fitted to DFT, searched at random for the complexes, intermediates and saddles, with protons passing directly or by way of the other molecules. It kept only paths on which the named etchant breaks the named bond, though a water may bind the centre too, and which leave the cluster's other bonds whole. So an attack by another of the molecules, on another bond or on a capping group may be faster. Most of that search ran on a quicker network that we taught to copy the potential, which then refined the lowest. All structures are closed shells, so no path by way of radicals, or of the solid's own electrons and holes, was searched.", "structures_and_vibrations": "B3LYP-D4 in PySCF, in a C-PCM continuum of water with SMD's radii (but at least 2 Å for metals), then converged the lowest candidates, followed each saddle downhill to both its ends by relaxations in short steps, and gave the vibrations, by differences of its forces. Its basis is def2-SVP on H to F, and def2-TZVP on heavier atoms without the main groups' f functions, with diffuse functions on N, chalcogens and halogens. Every structure, vibration and energy here is from DFT or beyond. ", "energies": "Final energies are single points by PySCF, in the def2-TZVPD basis with density fitting, in SMD's continuum of water at 25 °C, with SMD18's radii for Br and I and at least 2 Å for each metal. Elements past Kr have def2's scalar-relativistic core potentials, and there is no other relativity, no spin–orbit coupling and no counterpoise correction. The second continuum is C-PCM, with 1.2 times the van der Waals radii (1.32 Å for H, and at least 2.4 Å for metals) and no surface tensions. The values in a vacuum are on the same structures. There most ions with two or more negative charges don't bind their last electrons, which only the basis holds in. CCSD(T) is a composite estimate of its basis limit in a vacuum, with ωB97M-V's solvation energy added: Hartree–Fock in quadruple zeta, MP2's correlation extrapolated from triple and quadruple zeta (both by PySCF), and Psi4's DLPNO-CCSD(T) less its local MP2 in triple zeta, with its normal cut-offs, but for a tight one on pairs and looser ones on triples. The bases are jun-cc-pV(n+d)Z for H, B to F and Al to Cl, cc-pwCVnZ for the d block, and aug-cc-pwCVnZ less its highest diffuse shell for the heavier p block, with core potentials from Cu on. The d block's outer cores and the heavier p block's d shells are correlated, and other cores are frozen. On 14 small reactions of ours, the local approximation was 0.014 eV (0.6% of their mean size) from canonical CCSD(T) on average, and at most 0.04 eV (3%), and bound every complex a little too weakly.", "charges_and_bond_orders": "Charges, Wiberg's bond orders (both in intrinsic atomic orbitals) and frontier levels are ωB97M-V's in SMD. Atoms are numbered by their lines in that point's own structure, and angles are in degrees.", "free_energies": "A free energy adds to each method's energy the zero-point and thermal terms of a rigid rotor and harmonic oscillator, with Grimme's free-rotor entropy for soft modes, at 1 mol/L. Each state is the lowest arrangement that was found for it, with no symmetry number or entropy of conformers, so values are for one bond. Changes of conformer and of hydrogen bonds, the moves of protons away from an intermediate's centre or within the reactants' and products' complexes, and a metal's uptake of water are all taken to be fast.", "barriers_and_rates": "The barrier is the largest rise in free energy along the path, from the separate reactants, their complex, or any intermediate that is reached before that rise's top. B3LYP-D4, with estimated thermal terms, judges which minima off the path are so reached. But where such a minimum seemed deep enough to raise the barrier, and its way in lay within about 30 kJ/mol of that top, ωB97M-V at 25 °C settles it for all methods. Every method's barrier is along the path that is lowest by ωB97M-V, which needn't be its own lowest. Rates are Eyring's, with no tunnelling or recrossing. The continuum is that of pure water at 25 °C at every temperature, which is a rough stand-in for a hot or concentrated bath, and its own entropy is counted in the energy. Bringing molecules together costs a gas's entropy here, so a barrier from the separate reactants probably grows too fast with temperature, by roughly 15 kJ/mol in 100 K, and these rates give no reliable activation energy."}, "known_errors": "These calculations missed their check against measurements, in every method. On 31 measured rates of molecules in water, ωB97M-V's barriers are 13 kJ/mol (17%) off on average, which is over a hundredfold in rate. It orders 49 of 53 clearly different pairs of molecules' rates rightly, but its differences are about as far off as the measured ones are large. Against 19 etch rates of Si, Ge and their compounds, each taken as one site's barrier, it's 27 kJ/mol (30%) off, and orders only 16 of 21 clear pairs rightly, so it doesn't predict selectivities. Its 22 activation energies are 30 kJ/mol (51%) too low on average. No molecule tested an oxidation, fluoride's attack on Si, or any bond of Si or Ge but Si–O, and nothing tested HfO₂, ZrO₂, a low-k film or any III–V compound but AlN. For bonds of Ge, ωB97M-V rightly makes SiGe slower than Si in TMAH, but with a barrier 40 kJ/mol (46%) too high. That of Ge in H₂O₂ is 57 (83%) too high, which wrongly makes it slower than Si there, though it really etches far faster. In our oxidations by peroxides, ωB97M-V is on average 14 kJ/mol (about 12% of the barrier) above CCSD(T) at 100 highest saddles whose O–O is over 1.7 Å, by up to 49, but on average level with it at 292 shorter ones. So a barrier with a long O–O is probably too high, and its choice between two mechanisms with unlike O–O lengths is unreliable. The products' complex is the lowest oxidised form that was found, which may lie further steps beyond the last saddle. In our own tests, three new searches in place of the one, with an earlier and less thorough way of following them up, moved 102 barriers by 4 kJ/mol (6%) on average, 13 of them by over 10, and by at most 26. Converging and vibrating the structures again in a triple-zeta basis on every atom moved 21 smaller cases' barriers by 1.2 kJ/mol (1.4%) on average, and by at most 4. The forces leave out the grid's response. Adding it, on a finer grid, moved 34 structures' free energies by 0.3 kJ/mol on average (0.4% of a typical barrier), and by at most 3.", "separate_reactants": {"about": "The zero of every level is the cluster alone at 1 mol/L, and the etchant together with its waters at 1 mol/L, each in the continuum. That leaves out the coming together of F⁻ and H₂O₂ from a dilute bath, whose free energy is −6 kJ/mol by ωB97M-V at 1 mol/L, from three waters round each. The etchant's waters are arranged as in a further search, for forms with fewer hydrogen bonds, whose softer vibrations lower the free energy. ", "cluster": {"centre": "Si2", "centre's_charge": 0.78, "centre's_neighbours": [{"atoms": "Si2–Ge4", "group": "GeH₃, which leaves", "length_ang": 2.397, "bond_order": 0.95, "charge": 0.18}, {"atoms": "Si2–O1", "group": "OH", "length_ang": 1.675, "bond_order": 0.74, "charge": -0.91, "hydrogen_bonds_accepted": 0, "angle_from_the_leaving_atom": 111}, {"atoms": "Si2–Ge3", "group": "GeH₃", "length_ang": 2.397, "bond_order": 0.95, "charge": 0.18, "angle_from_the_leaving_atom": 110}, {"atoms": "Si2–H6", "group": "H", "length_ang": 1.485, "bond_order": 0.93, "charge": -0.14, "angle_from_the_leaving_atom": 110}], "highest_filled_eV": -9.087, "lowest_empty_eV": 0.9}, "etchant_with_its_waters": {"molecules": "H₂O₂ + F⁻ + 3 H₂O", "highest_filled_eV": -10.671, "imaginary_modes_counted_as_real_per_cm": ["10i"]}}, "mechanism": "oxidation in several steps", "lowest_path_found": [{"point": "the reactants' complex", "molecules": "Ge₂SiH₈O + H₂O₂ + F⁻ + 3 H₂O", "free_energy_at_25_C_kJ_per_mol": {"ωB97M-V": 26.5, "PBE0-D3(BJ)": 19.2, "r²SCAN-D4": 16.8, "LC-ωPBE-D3(BJ)": 29.0, "ωB97M-V in C-PCM": 23.8}, "energy_without_thermal_terms_by_ωB97M-V_kJ_per_mol": -54.3, "centre": "Si2", "centre's_charge": 0.77, "centre's_neighbours": [{"atoms": "Si2–Ge4", "group": "GeH₃, which leaves", "length_ang": 2.401, "bond_order": 0.94, "charge": 0.17}, {"atoms": "Si2–O1", "group": "OH", "length_ang": 1.659, "bond_order": 0.77, "charge": -0.9, "hydrogen_bonds_accepted": 1, "angle_from_the_leaving_atom": 114}, {"atoms": "Si2–Ge3", "group": "GeH₃", "length_ang": 2.396, "bond_order": 0.95, "charge": 0.19, "angle_from_the_leaving_atom": 109}, {"atoms": "Si2–H12", "group": "H", "length_ang": 1.487, "bond_order": 0.92, "charge": -0.14, "angle_from_the_leaving_atom": 108}], "imaginary_modes_counted_as_real_per_cm": ["12i"]}, {"point": "saddle 1", "what": "Between the two ends of its descents, Si2–O6 forms and H21 moves from O6 to F7.", "unstable_mode_per_cm": "128i", "that_mode_mostly_changes": ["Si2–O6", "O6–H21"], "free_energy_at_25_C_kJ_per_mol": {"ωB97M-V": 75.2, "PBE0-D3(BJ)": 73.8, "r²SCAN-D4": 63.5, "LC-ωPBE-D3(BJ)": 84.5, "ωB97M-V in C-PCM": 58.3}, "energy_without_thermal_terms_by_ωB97M-V_kJ_per_mol": -3.3, "centre": "Si2", "centre's_charge": 0.84, "centre's_neighbours": [{"atoms": "Si2–Ge4", "group": "GeH₃, which leaves", "length_ang": 2.404, "bond_order": 0.92, "charge": 0.15}, {"atoms": "Si2–O1", "group": "OH", "length_ang": 1.69, "bond_order": 0.7, "charge": -0.88, "hydrogen_bonds_accepted": 1, "angle_from_the_leaving_atom": 124}, {"atoms": "Si2–Ge3", "group": "GeH₃", "length_ang": 2.45, "bond_order": 0.85, "charge": 0.09, "angle_from_the_leaving_atom": 97}, {"atoms": "Si2–O6", "group": "O(O)", "length_ang": 2.192, "bond_order": 0.23, "charge": -0.48, "hydrogen_bonds_accepted": 2, "angle_from_the_leaving_atom": 82}, {"atoms": "Si2–H12", "group": "H", "length_ang": 1.485, "bond_order": 0.89, "charge": -0.17, "angle_from_the_leaving_atom": 116}], "other_changing_bonds": [{"atoms": "O6–H21", "length_ang": 1.304, "bond_order": 0.34}, {"atoms": "F7–H21", "length_ang": 1.067, "bond_order": 0.48}]}, {"point": "intermediate 1", "what": "an adduct", "molecules": "Ge₂SiH₉O₃⁻ + HF + 3 H₂O", "free_energy_at_25_C_kJ_per_mol": {"ωB97M-V": 63.8, "PBE0-D3(BJ)": 65.0, "r²SCAN-D4": 57.6, "LC-ωPBE-D3(BJ)": 72.0, "ωB97M-V in C-PCM": 48.7}, "energy_without_thermal_terms_by_ωB97M-V_kJ_per_mol": -13.5, "centre": "Si2", "centre's_charge": 0.8, "centre's_neighbours": [{"atoms": "Si2–Ge4", "group": "GeH₃, which leaves", "length_ang": 2.405, "bond_order": 0.92, "charge": 0.15}, {"atoms": "Si2–O1", "group": "OH", "length_ang": 1.799, "bond_order": 0.52, "charge": -0.91, "hydrogen_bonds_accepted": 1, "angle_from_the_leaving_atom": 94}, {"atoms": "Si2–Ge3", "group": "GeH₃", "length_ang": 2.409, "bond_order": 0.91, "charge": 0.16, "angle_from_the_leaving_atom": 120}, {"atoms": "Si2–O6", "group": "O(O)", "length_ang": 1.953, "bond_order": 0.39, "charge": -0.5, "hydrogen_bonds_accepted": 1, "angle_from_the_leaving_atom": 90}, {"atoms": "Si2–H12", "group": "H", "length_ang": 1.48, "bond_order": 0.9, "charge": -0.17, "angle_from_the_leaving_atom": 119}]}, {"point": "saddle 2", "what": "Between the two ends of its descents, Ge4–O6 forms, Si2–Ge4 breaks, O5–O6 breaks, H21 moves from F7 to O8 and H22 moves from O8 to O5.", "unstable_mode_per_cm": "379i", "that_mode_mostly_changes": ["O5–O6", "Ge4–O6"], "free_energy_at_25_C_kJ_per_mol": {"ωB97M-V": 84.4, "PBE0-D3(BJ)": 70.2, "r²SCAN-D4": 40.5, "LC-ωPBE-D3(BJ)": 108.0, "ωB97M-V in C-PCM": 70.2}, "energy_without_thermal_terms_by_ωB97M-V_kJ_per_mol": 8.5, "centre": "Si2", "centre's_charge": 0.97, "centre's_neighbours": [{"atoms": "Si2–Ge4", "group": "GeH₃, which leaves", "length_ang": 2.563, "bond_order": 0.64, "charge": 0.08}, {"atoms": "Si2–O1", "group": "OH", "length_ang": 1.764, "bond_order": 0.54, "charge": -0.88, "hydrogen_bonds_accepted": 2, "angle_from_the_leaving_atom": 166}, {"atoms": "Si2–Ge3", "group": "GeH₃", "length_ang": 2.403, "bond_order": 0.9, "charge": 0.12, "angle_from_the_leaving_atom": 92}, {"atoms": "Si2–O6", "group": "O(O)", "length_ang": 1.729, "bond_order": 0.63, "charge": -0.56, "hydrogen_bonds_accepted": 1, "angle_from_the_leaving_atom": 74}, {"atoms": "Si2–H12", "group": "H", "length_ang": 1.497, "bond_order": 0.85, "charge": -0.2, "angle_from_the_leaving_atom": 88}], "other_changing_bonds": [{"atoms": "Ge4–O6", "length_ang": 2.67, "bond_order": 0.13}, {"atoms": "O5–O6", "length_ang": 1.604, "bond_order": 0.84}, {"atoms": "F7–H21", "length_ang": 1.051, "bond_order": 0.5}, {"atoms": "O8–H21", "length_ang": 1.331, "bond_order": 0.32}]}, {"point": "the products' complex", "molecules": "Ge₂SiH₈O₂ + F⁻ + 4 H₂O", "free_energy_at_25_C_kJ_per_mol": {"ωB97M-V": -430.2, "PBE0-D3(BJ)": -411.0, "r²SCAN-D4": -425.3, "LC-ωPBE-D3(BJ)": -420.6, "ωB97M-V in C-PCM": -423.7}, "energy_without_thermal_terms_by_ωB97M-V_kJ_per_mol": -507.0, "centre": "Si2", "centre's_charge": 1.25, "centre's_neighbours": [{"atoms": "Si2–Ge4", "group": "GeH₃(O), which leaves", "length_ang": 3.195, "bond_order": 0, "charge": 0.82}, {"atoms": "Si2–O1", "group": "OH", "length_ang": 1.641, "bond_order": 0.8, "charge": -0.93, "hydrogen_bonds_accepted": 0}, {"atoms": "Si2–Ge3", "group": "GeH₃", "length_ang": 2.394, "bond_order": 0.91, "charge": 0.13}, {"atoms": "Si2–O5", "group": "O(Ge)", "length_ang": 1.654, "bond_order": 0.72, "charge": -0.96, "hydrogen_bonds_accepted": 2}, {"atoms": "Si2–H12", "group": "H", "length_ang": 1.484, "bond_order": 0.88, "charge": -0.19}], "imaginary_modes_counted_as_real_per_cm": ["34i"]}], "barrier": {"at_25_C_kJ_per_mol": {"ωB97M-V": 84.4, "PBE0-D3(BJ)": 73.8, "r²SCAN-D4": 63.5, "LC-ωPBE-D3(BJ)": 108.0, "ωB97M-V in C-PCM": 70.2}, "range_over_the_methods_kJ_per_mol": 44.5, "that_range_as_percent_of_ωB97M-V's_barrier": 53, "by_ωB97M-V_it_runs": "from the separate reactants to saddle 2", "its_parts_by_ωB97M-V_kJ_per_mol": {"energy_in_a_vacuum": -57.0, "the_continuum": 65.5, "zero_point_energy": 5.6, "thermal_enthalpy": -8.1, "minus_T_times_entropy": 78.3}, "the_same_rise_by_the_structures'_B3LYP-D4_kJ_per_mol": 76.1}, "rates": [{"celsius": 25, "barrier_by_ωB97M-V_kJ_per_mol": 84.4, "log10_of_the_rate_per_second_with_1_mol_per_L_of_etchant_with_its_parts_together": {"ωB97M-V": -2.0, "PBE0-D3(BJ)": -0.1, "r²SCAN-D4": 1.7, "LC-ωPBE-D3(BJ)": -6.1, "ωB97M-V in C-PCM": 0.5}}, {"celsius": 80, "barrier_by_ωB97M-V_kJ_per_mol": 98.0, "log10_of_the_rate_per_second_with_1_mol_per_L_of_etchant_with_its_parts_together": {"ωB97M-V": -1.6, "PBE0-D3(BJ)": -0.1, "r²SCAN-D4": 1.5, "LC-ωPBE-D3(BJ)": -5.1, "ωB97M-V in C-PCM": 0.5}}], "net_reaction": {"about": "That bond's reaction with the neutral reagent, between separate molecules in the continuum with no explicit water, each at 1 mol/L but for water, which is pure. The path's own products may differ from these, as by taking up water. Against eight measured equilibria, ωB97M-V's net reactions are 28 kJ/mol (109%) too favourable for the four in which HF replaces a borate's OH, and 6 (47%) off on average for the rest.", "smiles": "OO + O[SiH]([GeH3])[GeH3] >> O + O[SiH]([GeH3])[O][GeH3]", "free_energy_at_25_C_kJ_per_mol": {"ωB97M-V": -455.6, "PBE0-D3(BJ)": -433.3, "r²SCAN-D4": -444.5, "LC-ωPBE-D3(BJ)": -449.2, "CCSD(T)": -461.8, "ωB97M-V in C-PCM": -452.2}, "energy_without_thermal_terms_by_ωB97M-V_kJ_per_mol": -470.1}, "other_saddles_or_held_points": {"about": "These are the structures' own B3LYP-D4 energies, with no thermal terms, above the reactants' complex. None is on the paths above.", "list": [{"between": ["the reactants' complex", "an adduct"], "is_a_saddle": true, "energy_kJ_per_mol": 45.1, "changing_bonds_ang": ["Si–F 2.36"]}, {"between": ["the reactants' complex", "the products' complex"], "is_a_saddle": true, "energy_kJ_per_mol": 76.1, "changing_bonds_ang": ["Si–Ge 2.59", "Ge–O 2.67", "O–O 1.65", "O–H 1.46", "F–H 0.99"]}, {"between": ["the products' complex", "an adduct"], "is_a_saddle": true, "energy_kJ_per_mol": 78.6, "changing_bonds_ang": ["Si–Ge 3.36", "Ge–O 2.70", "O–O 1.61"]}]}, "starts_in_the_search": 8441, "series": ["Si(GeH₃)–GeH₃, with H or OH on the centre, in which what changes is the number of OH groups on the centre", "SiH(GeH₃)(OH)–GeH₃ with each etchant"], "structures_ang": {"the separate cluster": ["O -0.888 0.195 2.021", "Si 0.234 -0.151 0.826", "Ge 0.859 1.815 -0.393", "Ge -0.575 -1.838 -0.672", "H -1.759 0.521 1.744", "H 1.406 -0.667 1.578", "H 1.937 1.473 -1.443", "H 1.424 2.909 0.540", "H -0.359 2.405 -1.136", "H -1.830 -1.343 -1.421", "H -0.950 -3.135 0.079", "H 0.502 -2.183 -1.724"], "the reactants' complex": ["O 1.108 0.805 1.287", "Si 1.355 1.471 -0.211", "Ge -0.051 3.378 -0.567", "Ge 1.032 -0.069 -2.025", "O 2.372 -1.336 2.307", "O 2.048 -2.305 1.286", "F -1.167 0.103 1.990", "O -2.588 0.102 -0.184", "O -0.597 -2.448 1.609", "O -1.850 -2.444 -0.903", "H 0.158 0.547 1.573", "H 2.779 1.902 -0.229", "H 0.307 4.066 -1.902", "H 0.091 4.424 0.561", "H -1.537 2.966 -0.641", "H 1.519 -1.495 -1.692", "H 1.828 0.425 -3.256", "H -0.448 -0.163 -2.450", "H 1.996 -0.494 1.931", "H 1.056 -2.418 1.398", "H -2.057 0.157 0.659", "H -2.219 0.792 -0.756", "H -0.826 -1.506 1.825", "H -1.002 -2.579 0.721", "H -2.135 -1.509 -0.741", "H -1.172 -2.374 -1.593"], "saddle 1": ["O -0.003 0.778 1.485", "Si 1.320 0.159 0.636", "Ge 2.731 2.115 1.067", "Ge 1.494 0.178 -1.762", "O -0.821 -1.804 1.444", "O -0.083 -1.476 0.230", "F 0.885 -3.539 -0.424", "O -3.386 -1.888 0.522", "O -1.741 2.204 -0.165", "O -2.109 -0.337 -1.321", "H -0.632 0.063 1.719", "H 2.115 -0.884 1.333", "H 4.190 1.963 0.547", "H 2.221 3.432 0.413", "H 2.885 2.466 2.576", "H 0.973 -1.060 -2.525", "H 0.750 1.412 -2.325", "H 2.985 0.356 -2.137", "H -1.755 -1.916 1.118", "H -2.068 0.595 -1.008", "H 0.457 -2.606 -0.132", "H -3.652 -2.725 0.113", "H -1.093 1.808 0.462", "H -3.124 -1.302 -0.232", "H -1.330 -0.757 -0.887", "H -1.208 2.766 -0.747"], "intermediate 1": ["O 1.516 -0.150 -1.534", "Si 0.611 0.626 -0.187", "Ge 1.959 2.622 -0.260", "Ge 1.107 -1.116 1.395", "O -1.504 0.700 1.689", "O -0.459 1.561 1.153", "F 0.468 2.442 3.190", "O -3.275 0.108 -0.291", "O -2.056 -2.291 -0.826", "O -0.020 -2.049 -2.648", "H 2.433 -0.398 -1.339", "H -0.631 0.546 -0.988", "H 1.941 3.218 -1.691", "H 1.598 3.780 0.700", "H 3.442 2.267 0.019", "H 1.030 -0.708 2.886", "H 0.194 -2.361 1.243", "H 2.548 -1.653 1.169", "H -2.144 0.597 0.932", "H 0.096 2.064 2.309", "H -4.154 -0.093 0.065", "H -2.883 -0.771 -0.529", "H -1.329 -2.207 -1.495", "H -1.588 -2.475 0.005", "H 0.484 -2.875 -2.705", "H 0.613 -1.384 -2.259"], "saddle 2": ["O 1.657 -1.111 0.971", "Si 1.494 -0.169 -0.511", "Ge -0.117 -1.541 -1.650", "Ge 1.301 1.688 -2.267", "O 0.741 1.103 1.925", "O 0.949 1.233 0.340", "F -3.260 0.699 0.624", "O -1.676 -0.076 2.224", "O -0.522 -2.493 1.872", "O -1.432 2.760 0.046", "H 2.469 -1.638 1.011", "H 2.903 -0.395 -0.964", "H 0.046 -1.464 -3.189", "H -0.081 -3.047 -1.277", "H -1.556 -1.056 -1.349", "H -0.115 2.092 -2.775", "H 2.018 1.126 -3.540", "H 2.020 3.043 -1.993", "H 1.240 0.262 2.052", "H -0.609 2.232 0.097", "H -2.567 0.324 1.319", "H -0.837 0.451 2.117", "H -0.851 -3.031 1.135", "H -1.383 -1.016 2.078", "H -2.141 2.102 0.175", "H 0.309 -2.076 1.530"], "the products' complex": ["O 2.102 1.124 -0.065", "Si 1.645 0.437 1.354", "Ge 2.076 -1.918 1.326", "Ge -0.939 1.060 3.126", "O 0.029 0.681 1.614", "O -1.464 -1.316 0.097", "F -1.156 -0.077 -2.248", "O -2.627 -0.188 -4.402", "O -1.203 2.065 -0.648", "O 1.418 -0.267 -2.230", "H 1.619 -1.187 -1.996", "H 2.405 1.136 2.421", "H 1.218 -2.662 2.372", "H 1.771 -2.533 -0.057", "H 3.559 -2.217 1.645", "H -2.139 1.859 2.608", "H -1.331 -0.296 3.727", "H -0.010 1.872 4.039", "H -1.388 -0.910 -0.800", "H -1.011 -0.673 0.674", "H -2.790 0.730 -4.663", "H -2.069 -0.122 -3.581", "H -1.213 1.312 -1.287", "H -0.786 1.680 0.146", "H 0.419 -0.223 -2.270", "H 1.863 0.633 -0.904"]}, "run_times": ["search by a learned potential (OrbMol-v2) plus a model of solvation (26 atoms): 569 s on 32 vCPUs (AMD EPYC).", "convergence of saddles, with the descents to their ends, by B3LYP-D4 in C-PCM water, in PySCF, 5 runs (26 atoms): 311 to 1,579 s each on 8 vCPUs (AMD EPYC, Intel Xeon).", "relaxation of the lowest candidates by B3LYP-D4 in C-PCM water, in PySCF, 3 runs (26 atoms): 476 to 545 s each on 8 vCPUs (AMD EPYC).", "vibrations by B3LYP-D4 in C-PCM water, in PySCF, 6 runs (13 to 26 atoms): 136 to 1,611 s each on 16 vCPUs (AMD EPYC).", "def2-TZVPD single points in PySCF, in four functionals in SMD water, and in ωB97M-V also in C-PCM and a vacuum, 13 runs (3 to 26 atoms): 18 to 1,547 s each on 4 vCPUs (AMD EPYC, Intel Xeon).", "search by a learned potential (OrbMol-v2) plus a model of solvation, 3 runs (12 to 14 atoms): 19 to 355 s each on 16 vCPUs (AMD EPYC).", "relaxation of the lowest candidates by B3LYP-D4 in C-PCM water, in PySCF, 5 runs (3 to 14 atoms): 17 to 210 s each on 4 vCPUs (AMD EPYC).", "vibrations by B3LYP-D4 in C-PCM water, in PySCF, 4 runs (3 to 14 atoms): 7 to 295 s each on 4 vCPUs (AMD EPYC).", "search by a learned potential (OrbMol-v2) plus a model of solvation, 2 runs (3 to 4 atoms): 10 to 60 s each on 4 vCPUs (AMD EPYC)."]}